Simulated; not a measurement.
{"step": "AlCpCl2* → AlCpCl* + Cl*", "abbreviations": {"Cp": "cyclopentadienyl, C5H5"}, "face": "θ-CuAl₂(101)", "about": "Part of a network of reactions for the thermal atomic layer deposition of CuAl2 on itself. The slab was cut from the crystal at rev-vdW-DF2's lattice (a = 6.044, c = 4.870 Å), and is 6.3 Å thick, with its lowest 42% of atoms held and Al and Cu outermost. In rev-vdW-DF2 its surface energy is 20% above that of the lowest face that was tried, (001), at chemical potentials midway between those of the film's equilibria with its two neighbouring solids. In rev-vdW-DF2's tests of this slab with Cl, CO and an adatom, a finer k-mesh than the energies' moved an energy of adsorption by up to 0.03 eV (2.5%), a wider cell (where the site was the same) by 0.01 eV (1.1%), and more held layers by 0.11 eV (10.4%), where the percentages are of those energies' mean size. By rev-vdW-DF2's static energies this ending would take up more Al even at the film's Al-poor limit, so a lone fragment here binds to a face that would probably be partly covered. The film is taken to be this form of the crystal, though it may grow in another, or be amorphous.", "method": "Plane-wave PAW DFT in our DFT code. rev-vdW-DF2 made the structures and vibrations, from starts that learned potentials proposed, and r²SCAN+rVV10, optB88-vdW and RPBE are single points on those structures. optB88-vdW is close kin to rev-vdW-DF2, so their agreement shows little, and RPBE has no dispersion, so it binds large fragments too weakly. A star marks what is adsorbed. Each fragment is alone in its cell on a clean face, where a film that grows is crowded and rough. Energies are electronic, with no zero-point energy unless they say so. The slab is Al48Cu24, with its lowest 30 atoms held, in a cell of 1.41 nm² by 22.5 Å, with a dipole correction. Its k-mesh is 2×2 shifted for structures and 3×3 shifted for energies, which are extrapolated from a Gaussian smearing of 0.2 eV. Each energy had a search for lower electronic states. rev-vdW-DF2's also tested for a magnet, and the other methods have spin only where it found one. Wavenumbers are with the slab held still, so by the reduced mass the stretch of a bond to one of its atoms is too low, by up to about half where that atom is much the lighter. Reactants and products are each at their lowest found, and apart, from runs that aren't among those timed here. Free molecules and solids were relaxed in rev-vdW-DF2 too, in cells and meshes of their own, and each method has one cutoff for them and the slab. Atoms count as bonded within 1.22 times the sum of their covalent radii plus 0.1 Å, and hollows of different stacking aren't told apart.", "search": "The learned potential PET-MAD began 18 scans and 40 guesses with the bonds half made, and refined the lowest, which it also tried at 24 other places. Another learned potential climbed from 32 copies of the lowest tops. DFT tried 4 of the lowest paths, and a lower one may exist. Moves between sites and conformers are taken to be faster than the step. One calculator jumped between all these structures, which is the likely cause of any warning on its trajectory's energy.", "known_errors": ["Against 15 barriers of small molecules on Ru, Rh, Ir and NiAl, derived from measurements (three are those of functionals that match molecular beams, one of them RPBE), the mean absolute error was 0.41 eV (46% of the mean size) in rev-vdW-DF2, 0.50 (55%) in r²SCAN+rVV10, 0.35 (39%) in optB88-vdW and 0.16 (18%) in RPBE. On average rev-vdW-DF2 put the 7 from the gas 0.56 eV (77%) too low, the 5 splittings on the surface 0.29 eV (31%) too low and the 3 recombinations 0.28 eV (22%) too high. In rev-vdW-DF2, 29 differences between them of over 0.2 eV (0.87 on average) were 58% off, and 86% had the right sign. So rev-vdW-DF2 missed our pass mark (0.2 eV and 25%, with differences under 50% off and 85% right in sign). RPBE met it. Trends between faces are barely tested. No measured case had a halogen, a precursor or a large ligand, or was on Mo or a silicide.", "In all 26 whole reactions that were checked against tabulated enthalpies (of metal halides, carbonyls and RuO₄), all four methods put the way from the gaseous precursor to the film too far uphill, by a mean 1.6 to 1.9 eV a molecule (47% to 57% of the mean size). Their spread doesn't show this error, and how it's shared among the steps is unknown.", "A random 162 steps were searched again on PET-MAD alone, about three times as hard and from another seed. In rev-vdW-DF2 its top was over 0.1 eV lower (about 14% of a typical barrier) in 24, and that much higher in 11. Only 10 of the lower ones were converged saddles that lead to the products, and those were at most 0.5 eV lower.", "As a test of the program alone, VASP made r²SCAN+rVV10 single points on the same structures for 1099 steps of smaller fragments without spin. Its barriers differed from our DFT code's by a mean 0.004 eV (0.6% of their mean size), and by at most 0.03."], "outcome": "The top is a saddle that was converged on DFT's forces, with a negative curvature along its mode. DFT relaxations from its two sides gave the structures before and after it. Those could stop at 0.05 eV/Å, so either may be a shelf and no true minimum.", "top_above_the_reactants_eV": {"rev-vdW-DF2": 0.09, "r²SCAN+rVV10": 0.1, "optB88-vdW": 0.08, "RPBE": 0.01, "range": "0.09 eV, of values near zero (0.02 eV without RPBE)"}, "top_above_the_free_molecule_eV": {"rev-vdW-DF2": -1.58, "r²SCAN+rVV10": -1.7, "optB88-vdW": -1.66, "RPBE": -0.41, "range": "1.29 eV, 96% of their mean size (0.12 eV without RPBE)", "signs": "agree"}, "reaction_energy_eV": {"rev-vdW-DF2": 0.05, "r²SCAN+rVV10": 0.04, "optB88-vdW": 0.07, "RPBE": -0.15, "range": "0.22 eV, of values near zero (0.03 eV without RPBE)", "signs": "differ, but only by RPBE's"}, "rates": {"about": "By transition-state theory, at kT/h over the highest in free energy of the top and the two sides, with no tunnelling, diffusion or count of equivalent paths. Where two fragments meet, a constant is per site, and is to be multiplied by both coverages. The adsorbate's atoms vibrate harmonically on a rigid slab, with imaginary modes and those under 50 cm⁻¹ raised to that, which understates the entropy of what is loosely bound.", "°C": [200, 300, 400], "forward": {"rev-vdW-DF2_zero_point_change_to_the_top_eV": 0.0, "rev-vdW-DF2_prefactor_over_the_top_at_300_°C_per_s": "9.0e+12", "log10_rate_constant_per_s": {"rev-vdW-DF2": [12.1, 12.2, 12.4], "r²SCAN+rVV10": [11.9, 12.1, 12.2], "optB88-vdW": [12.1, 12.3, 12.4], "RPBE": [12.8, 12.9, 12.9], "range": [0.9, 0.8, 0.7], "range_without_RPBE": [0.2, 0.2, 0.2]}}, "backward": {"rev-vdW-DF2_zero_point_change_to_the_top_eV": -0.01, "rev-vdW-DF2_prefactor_over_the_top_at_300_°C_per_s": "2.2e+12", "log10_rate_constant_per_s": {"rev-vdW-DF2": [12.1, 12.1, 12.2], "r²SCAN+rVV10": [11.8, 11.9, 12.0], "optB88-vdW": [12.4, 12.4, 12.4], "RPBE": [10.7, 11.0, 11.2], "range": [1.7, 1.4, 1.2], "range_without_RPBE": [0.6, 0.5, 0.4]}}, "from_the_gas": {"about": "Of an ideal gas that is trapped at every collision, and then either leaves or takes this step, on 15 sites a nm².", "collisions_per_site_and_s_at_10_Pa": [6300.0, 5700.0, 5300.0], "log10_chance_per_collision": {"rev-vdW-DF2": [0.0, 0.0, 0.0], "r²SCAN+rVV10": [0.0, 0.0, 0.0], "optB88-vdW": [0.0, 0.0, 0.0], "RPBE": [-0.5, -0.9, -1.3], "range": [0.5, 0.9, 1.3], "range_without_RPBE": [0.0, 0.0, 0.0]}}}, "in_rev-vdW-DF2": {"apart": {"AlCpCl2*": "Al to 1 Al and 1 Cu; C to 1 Al; Cl to 1 Al", "AlCpCl*": "Al to 1 Al and 1 Cu; Cl to 1 Al", "Cl*": "Cl to 1 Al and 1 Cu"}, "along_the_path": {"before": {"eV_against_the_top_on_the_structures_mesh": -0.05, "parting_Al1–Cl12_Å": 2.45, "bonded": "Al to 1 Al and 1 Cu; Cl to 1 Al"}, "top": {"eV_against_the_top_on_the_structures_mesh": 0.0, "parting_Al1–Cl12_Å": 2.99, "bonded": "Al to 1 Al and 1 Cu; Cl to 1 Al"}, "after": {"eV_against_the_top_on_the_structures_mesh": -0.14, "parting_Al1–Cl12_Å": 4.38, "bonded": "Al to 1 Al and 1 Cu; Cl to 1 Al and 1 Cu; Cl to 1 Al"}}, "at_the_top": {"bonds_to_the_slab_Å": {"Al1–Cu(s)": [2.33], "Al1–Al(s)": [3.06], "Cl12–Al(s)": [2.21]}, "own_bonds_Å": {"C2–C4": 1.43, "C4–C6": 1.4, "Al1–C8": 2.1, "C6–C8": 1.44, "Al1–C10": 2.38, "C2–C10": 1.41, "C8–C10": 1.45, "Al1–Cl13": 2.16}, "bader_charge_e": -0.42, "bader_charges_e": {"Al1": 1.92, "C2": -0.15, "C4": -0.1, "C6": -0.07, "C8": -0.44, "C10": -0.2, "Cl12": -0.82, "Cl13": -0.83}, "work_function_eV": {"clean": 4.6, "with_it": 4.54}, "d_band_centre_of_the_bonded_atoms_when_clean_eV": -3.3, "largest_move_of_a_slab_atom_Å": 0.16, "wavenumbers_cm-1": "71i 33 45 45 60 69 88 98 112 150 162 209 274 409 447 584 603 737 756 783 820 824 854 881 982 998 1045 1050 1108 1237 1329 1359 1402 1439 3091 3093 3117 3131 3138", "structure_Å": "Al1 0.00 0.00 1.90; C2 -0.60 2.86 2.77; H3 -1.44 3.53 2.62; C4 0.75 3.11 2.40; H5 1.11 3.98 1.85; C6 1.54 2.06 2.87; H7 2.62 1.95 2.74; C8 0.69 1.12 3.54; H9 1.03 0.33 4.21; C10 -0.65 1.65 3.49; H11 -1.53 1.22 3.98; Cl12 2.48 -1.67 2.07; Cl13 -1.21 -1.64 2.62; Cu(s) 0.38 0.25 -0.38; Al(s) -0.94 2.28 0.09; Al(s) 2.10 -1.45 -0.09"}}, "notes": ["No barrier was sought between the gas and its adsorbed state."], "run_times": ["a search for a fragment's poses with the learned potential PET-MAD (85 atoms): 644 s on 16 vCPUs (AMD EPYC).", "a search for a step's saddles with the learned potential PET-MAD (85 atoms): 408 s on 16 vCPUs (Intel Xeon).", "rev-vdW-DF2 search for a saddle and its ends in our DFT code, with the learned potential PET-MAD choosing the steps, 2 runs (85 atoms): 713 to 1,692 s each on 16 vCPUs (Intel Xeon).", "rev-vdW-DF2 relaxation of a slab in our DFT code (72 atoms): 53 s on 16 vCPUs (Intel Xeon).", "rev-vdW-DF2 single point on a slab in our DFT code, with a search for lower electronic states, 3 runs (72 to 85 atoms): 18 to 312 s each on 16 vCPUs (AMD EPYC, Intel Xeon).", "r²SCAN+rVV10 single point on a slab in our DFT code, with a search for lower electronic states, 2 runs (72 to 85 atoms): 152 to 260 s each on 16 vCPUs (Intel Xeon).", "optB88-vdW single point on a slab in our DFT code, with a search for lower electronic states, 2 runs (72 to 85 atoms): 28 to 44 s each on 16 vCPUs (AMD EPYC).", "RPBE single point on a slab in our DFT code, with a search for lower electronic states, 2 runs (72 to 85 atoms): 21 to 49 s each on 16 vCPUs (AMD EPYC, Intel Xeon).", "searches for saddles and their ends with a learned potential, and not DFT (85 atoms): 30 s on one shared H100.", "rev-vdW-DF2 force constants of an adsorbate by finite differences in our DFT code, 3 runs (85 atoms): 392 to 514 s each on 16 vCPUs (AMD EPYC, Intel Xeon)."]}